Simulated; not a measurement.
{"formula": "CaGa2O(BO3)2", "space_group": "R32", "property": "phonon spectrum", "method": {"name": "harmonic phonons by finite displacements in r²SCAN", "program": "Our DFT code for the forces and phonopy 4.13 for the interpolation, with our own scripts for the force constants and sums", "known_error": "In our tests of r²SCAN, 11 of 136 crystals with a measured structure had an imaginary mode, and in 7 crystals whose lowest mode was at 20i to 73i cm⁻¹, VASP's lay within 9 cm⁻¹ of it."}, "notes": ["The force constants are from frozen waves at 4 distinct wavevectors, on a superlattice that is at least 9 Å across.", "The LO–TO splitting is from Born charges and ε∞ found by perturbation theory in our DFT code with r²SCAN.", "The optical frequencies at Γ are without the shift of the longitudinal modes.", "The zone's boundary is listed only where a wave doubles the cell.", "The dispersion's lines are in the reciprocal axes of the conventional cell, and run from Γ up to the wave that doubles the primitive cell. A point with * is interpolated, which is least sure for the lowest branches, and can make a real mode imaginary. At ζ = 0 the longitudinal modes have their shift for that direction. On a superlattice under 10 Å across, a low mode with * can be off by half or more, as one was in our test of HfVGe. A mode with * that lies below the lowest calculated one may be the interpolation's own error.", "A negative frequency is an imaginary one.", "Wavevectors q are in the reciprocal axes of the conventional cell.", "The remaining notes are on the crystal's structure and ground state.", "The gap in r²SCAN is typically 20 to 30% too narrow, by our tests."], "caution": "Some of these results are doubtful; see the notes after them.", "values": {"has_imaginary_modes": true, "most_imaginary_frequency_cm-1": -57, "most_imaginary_at": "Γ", "highest_frequency_cm-1": 1386, "optical_frequencies_at_gamma_cm-1": [-57, -57, 84, 84, 182, 182, 207, 208, 208, 231, 252, 252, 274, 342, 394, 394, 407, 407, 442, 486, 692, 692, 692, 692, 727, 752, 986, 989, 1010, 1258, 1258, 1270, 1270], "highest_longitudinal_frequency_at_gamma_cm-1": 1386, "frequencies_at_zone_boundary_cm-1": {"q = (1/2, 0, 1/2)": [-45, 56, 92, 102, 128, 137, 162, 177, 185, 192, 226, 233, 246, 252, 267, 282, 338, 389, 399, 414, 429, 451, 455, 675, 679, 700, 702, 733, 735, 984, 989, 990, 1275, 1296, 1353, 1360], "q = (0, 1/2, 1)": [-22, 55, 82, 105, 117, 154, 172, 178, 180, 184, 217, 231, 248, 250, 257, 305, 335, 387, 400, 408, 439, 447, 456, 675, 681, 691, 709, 733, 735, 984, 988, 991, 1275, 1295, 1341, 1369], "q = (0, 0, 3/2)": [-4, -4, 45, 45, 60, 60, 127, 156, 185, 185, 197, 197, 253, 255, 255, 285, 356, 394, 394, 408, 408, 470, 491, 692, 692, 692, 692, 749, 761, 988, 990, 1047, 1259, 1259, 1270, 1270]}, "dispersion_cm-1": {"(ζ, 0, 0)": {"ζ = 0": [-57, -50, 0, 0, 0, 84, 88, 182, 183, 207, 208, 231, 243, 252, 254, 274, 342, 394, 399, 407, 442, 464, 486, 692, 692, 692, 703, 727, 752, 986, 989, 1010, 1258, 1269, 1270, 1386], "ζ = 3/4*": [-19, 46, 85, 88, 94, 126, 148, 167, 173, 191, 197, 211, 247, 255, 270, 288, 337, 392, 404, 421, 429, 449, 470, 683, 686, 693, 701, 737, 742, 986, 986, 1000, 1267, 1282, 1320, 1349], "ζ = 3/2": [-22, 55, 82, 105, 117, 154, 172, 178, 180, 184, 217, 231, 248, 250, 257, 305, 335, 387, 400, 408, 439, 447, 456, 675, 681, 691, 709, 733, 735, 984, 988, 991, 1275, 1295, 1341, 1369]}, "(ζ, ζ, 0)": {"ζ = 0": [-57, -50, 0, 0, 0, 84, 88, 182, 183, 207, 208, 231, 243, 252, 254, 274, 342, 394, 399, 407, 442, 464, 486, 692, 692, 692, 703, 727, 752, 986, 989, 1010, 1258, 1269, 1270, 1386], "ζ = 1/3*": [-23, 64, 85, 122, 135, 149, 167, 175, 177, 185, 234, 243, 249, 259, 263, 264, 324, 387, 413, 423, 425, 447, 447, 676, 685, 695, 696, 734, 734, 982, 991, 991, 1294, 1322, 1331, 1346], "ζ = 1/2": [-22, 55, 82, 105, 117, 154, 172, 178, 180, 184, 217, 231, 248, 250, 257, 305, 335, 387, 400, 408, 439, 447, 456, 675, 681, 691, 709, 733, 735, 984, 988, 991, 1275, 1295, 1341, 1369]}, "(0, 0, ζ)": {"ζ = 0": [-57, -57, 0, 0, 0, 84, 84, 182, 182, 208, 208, 231, 234, 252, 252, 293, 342, 394, 394, 407, 407, 475, 486, 692, 692, 692, 692, 752, 759, 989, 990, 1047, 1258, 1258, 1270, 1270], "ζ = 1/4*": [-59, -53, 7, 9, 25, 83, 84, 181, 184, 207, 207, 223, 240, 252, 253, 293, 343, 394, 394, 407, 408, 475, 487, 692, 692, 692, 693, 752, 759, 989, 990, 1047, 1258, 1259, 1270, 1270], "ζ = 3/4*": [-50, -31, 23, 24, 72, 76, 77, 180, 187, 198, 201, 204, 249, 253, 254, 289, 350, 394, 395, 407, 408, 472, 489, 692, 692, 692, 693, 750, 760, 988, 990, 1047, 1259, 1259, 1270, 1270], "ζ = 3/2": [-4, -4, 45, 45, 60, 60, 127, 156, 185, 185, 197, 197, 253, 255, 255, 285, 356, 394, 394, 408, 408, 470, 491, 692, 692, 692, 692, 749, 761, 988, 990, 1047, 1259, 1259, 1270, 1270]}}, "density_of_states": {"bin_width_cm-1": 100, "percent_of_modes": [8, 18, 16, 6, 13, 0, 10, 7, 0, 8, 1, 0, 5, 6], "percent_imaginary": 2.3}, "mean_frequency_cm-1": null, "zero_point_energy_meV_per_atom": null, "vibrational_entropy_J_per_K_mol_atoms": null, "isochoric_heat_capacity_J_per_K_mol_atoms": null}, "structure": {"cell": {"a": 4.85, "c": 24.282}, "sites": [["Ca", "3a", 0, 0, 0], ["Ga", "6c", 0, 0, 0.4282], ["B", "6c", 0, 0, 0.2688], ["O", "3b", 0, 0, 0.5], ["O", "18f", 0.0198, 0.2923, 0.2708]], "relaxed_in": "r²SCAN", "starting_structure": "a calculated one, made by putting other elements into a structure from the Materials Project or the Crystallography Open Database and relaxing it with the learned potential PET-OMat"}, "ground_state": {"method": "r²SCAN", "program": "our DFT code", "energy_above_hull_meV_per_atom": 47, "magnetic_order": "none"}, "notes_on_the_results": {"notes": ["There are imaginary modes at 4 of the 4 wavevectors that were calculated. The lowest calculated mode is 57i cm⁻¹ at Γ. It has 89% of its kinetic energy on O. O moves furthest. So the crystal would distort at 0 K, unless zero-point motion prevents it. Heat can make such a structure stable, which harmonic phonons can't show.", "The sums over the modes don't count as values, since they need every mode to be real. With every imaginary mode, which is 2.3% of all, taken as a real one of the same size, the sums over the zone give a mean frequency of 500 cm⁻¹, a zero-point energy of 93.1 meV per atom, and at 298 K an entropy of 18.8 and a heat capacity of 16.2 J/(K·mol of atoms). The lowest gap in the spectrum runs from 305 to 324 cm⁻¹."]}, "run_times": {"this_property": ["Our DFT code, r²SCAN single point, 15 runs (12 atoms, 128 k-points): 11 to 21 s each on 4 vCPUs (AMD EPYC), summing to 4.4 min.", "Our DFT code, r²SCAN single point, 44 runs (24 atoms, 64 k-points): 9 to 16 s each on 16 vCPUs (AMD EPYC), summing to 9.0 min.", "Our DFT code, r²SCAN DFPT permittivity and Born charges with their ground state (12 atoms, 64 k-points, further k-points of its own for the field's response): 9 s on 16 vCPUs (AMD EPYC).", "phonopy, phonon spectrum and thermal properties from given force constants (12 atoms): 4 s on 4 vCPUs (AMD EPYC).", "phonopy, phonon density of states from given force constants (12 atoms): 3 s on 4 vCPUs (AMD EPYC).", "phonopy, phonon dispersion from given force constants (12 atoms): 2 s on 4 vCPUs (AMD EPYC).", "Together these used 2.8 vCPU-hours."]}}